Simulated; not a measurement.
{"series": "CO2* → CO* + O* on tetragonal MoSi₂(112)", "what_changes": "the layer that covers the face", "about": "These values are gathered from the members' own records, and the series may have further members that aren't given here. A pair of members is compared in the methods that have both. The methods disagree on it if two put it in opposite orders, each by more than any stated margin, and it's otherwise too close to tell if one is within that margin. Signs are counted likewise. A percentage is null where the mean size is within the margin. Agreement between methods doesn't show that they're right.", "quantities": [{"quantity": "the top above the free molecule, in eV", "methods_and_checks": ["Plane-wave PAW DFT. rev-vdW-DF2 made the structures and vibrations, from starts that learned potentials proposed, and r²SCAN+rVV10, optB88-vdW and RPBE are single points on those structures. optB88-vdW is close kin to rev-vdW-DF2, so their agreement shows little. RPBE has no dispersion, so it binds large fragments too weakly, to the slab and to each other. A star marks what is adsorbed. Energies are electronic, with no zero-point energy unless they say so. PET-MAD ran with D3 dispersion. A covered cell keeps its whole layer, and no barrier to getting through that is counted. Against 15 barriers of small molecules on Ru, Rh, Ir and NiAl, derived from measurements (three are those of functionals that match molecular beams, one of them RPBE), the mean absolute error was 0.41 eV (46% of the mean size) in rev-vdW-DF2, 0.50 (55%) in r²SCAN+rVV10, 0.35 (39%) in optB88-vdW and 0.16 (18%) in RPBE. On average rev-vdW-DF2 put the 7 from the gas 0.56 eV (77%) too low, the 5 splittings on the surface 0.29 eV (31%) too low and the 3 recombinations 0.28 eV (22%) too high. In rev-vdW-DF2, 29 differences between them of over 0.2 eV (0.87 on average) were 58% off, and 86% had the right sign. So rev-vdW-DF2 missed our pass mark (0.2 eV and 25%, with differences under 50% off and 85% right in sign). RPBE met it. Trends between faces are barely tested. No measured case had a halogen, a precursor or a large ligand, or was on Mo or a silicide. That check is of clean faces. Among spectators only two values were checked, water's binding among O on Ru and CO's barrier to burning among O on Rh (with 0.44 of a layer, against the measured 0.5), and the mean absolute error was 0.18 eV (20% of the mean size) in rev-vdW-DF2, 0.33 (37%) in r²SCAN+rVV10, 0.18 (21%) in optB88-vdW and 0.27 (30%) in RPBE. These are too few for a pass."], "members": [{"member": "none", "rev-vdW-DF2": -0.15, "r²SCAN+rVV10": -0.22, "optB88-vdW": -0.24, "RPBE": 0.49}, {"member": "O*, 9 in the cell, or 7.3 a nm²", "note": "On the lowest proposed path DFT couldn't converge this step's saddle, so the barrier is only an estimate, which may be too high or too low. Its own record lists doubts. ", "rev-vdW-DF2": -1.1, "r²SCAN+rVV10": -1.46, "optB88-vdW": -1.24, "RPBE": -0.29}, {"member": "CO*, 12 in the cell, or 9.7 a nm²", "note": "Its own record lists doubts. ", "rev-vdW-DF2": 0.17, "r²SCAN+rVV10": -0.21, "optB88-vdW": -0.17, "RPBE": 1.77}, {"member": "O*, 15 in the cell, or 12.1 a nm²", "note": "Its own record lists doubts. ", "rev-vdW-DF2": 0.79, "r²SCAN+rVV10": 0.6, "optB88-vdW": 0.48, "RPBE": 1.32}], "agreement": {"margin": 0.05, "all methods but RPBE": {"on_each_member's_sign": {"agree": 3, "disagree": 1}, "on_each_pair's_order": {"agree": 5, "disagree": 0, "too_close_to_tell": 1}}, "all methods": {"on_each_member's_sign": {"agree": 2, "disagree": 2}, "on_each_pair's_order": {"agree": 4, "disagree": 1, "too_close_to_tell": 1}}, "r²SCAN+rVV10 against rev-vdW-DF2": {"on_each_member's_sign": {"agree": 3, "disagree": 1}, "on_each_pair's_order": {"agree": 5, "disagree": 0, "too_close_to_tell": 1}, "mean_difference": -0.25, "mean_absolute_difference_as_percent_of_the_mean_size": 45.2, "mean_absolute_difference_in_changes_between_members_as_percent_of_their_mean_size": 18.4}, "optB88-vdW against rev-vdW-DF2": {"on_each_member's_sign": {"agree": 3, "disagree": 1}, "on_each_pair's_order": {"agree": 6, "disagree": 0}, "mean_difference": -0.22, "mean_absolute_difference_as_percent_of_the_mean_size": 39.8, "mean_absolute_difference_in_changes_between_members_as_percent_of_their_mean_size": 15.4}, "RPBE against rev-vdW-DF2": {"on_each_member's_sign": {"agree": 3, "disagree": 1}, "on_each_pair's_order": {"agree": 5, "disagree": 1}, "mean_difference": 0.895, "mean_absolute_difference_as_percent_of_the_mean_size": 162.0, "mean_absolute_difference_in_changes_between_members_as_percent_of_their_mean_size": 56.4}}}]}